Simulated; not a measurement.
{"formula": "YMnRhGe2", "space_group": "I-4m2", "property": "magnetic ground state among collinear orders", "method": {"name": "r²SCAN", "program": "dft", "known_error": "On metals of V to Ni other than oxides and halides in our tests, it told rightly whether a magnet has a net moment or is an antiferromagnet in 82 of 96, made strong magnets' net moments 14% too large on average, and gave moments to 13 of 22 that have no magnetic order. Its competing phases and elements may have used any of our builds. Put on one zero, their energies agreed within 0.13 meV per atom in nine of ten, but about one magnetic run in fifty ended in another state."}, "notes": ["The moments are spins alone, and a site's is that within a sphere whose radius is about 0.4 of its atom's shortest bond.", "Plain r²SCAN's moments in the antiferromagnetic metals that we tested were about right where the measured ones are large, but 1 to 2 μB too high where those are about 2 μB or less. Plain r²SCAN also gives moments, small or large, to many metals that have no magnetic order."], "caution": "Some of these results are doubtful; see the notes after them.", "values": {"magnetic_order": "antiferromagnetic", "kind_of_order_is_decided_in_this_method": true, "net_moment_μB_per_formula_unit": 0.0, "site_moments_μB": {"Mn": [3.57, -3.57], "Ge": [0.05, -0.05, 0.0]}, "list_of_orders": [{"order": "the ground state's order (spins opposed in half of the Mn–Mn pairs at 4.05 Å and half at 6.07 Å)", "energy_meV_per_magnetic_atom": -98}, {"order": "parallel spins", "energy_meV_per_magnetic_atom": 0}, {"order": "spins opposed in none of the Mn–Mn pairs at 4.05 Å and all at 6.07 Å", "energy_meV_per_magnetic_atom": 43}, {"order": "spins opposed in all of the Mn–Mn pairs at 4.05 Å and half at 6.07 Å", "energy_meV_per_magnetic_atom": 81}]}, "structure": {"cell": {"a": 4.027, "c": 10.811}, "sites": [["Y", "2a", 0, 0, 0], ["Mn", "2c", 0, 0.5, 0.25], ["Rh", "2d", 0, 0.5, 0.75], ["Ge", "4e", 0, 0, 0.3854]], "relaxed_in": "r²SCAN", "starting_structure": "a calculated one from the Alexandria database"}, "ground_state": {"method": "r²SCAN", "program": "dft", "energy_above_hull_meV_per_atom": 0}, "notes_on_the_results": {"notes": ["By their coarse meshes of k-points, the list's energies can be several meV off.", "Spins are opposed in half of the Mn–Mn pairs at 4.03 Å and in all at 5.69 Å. The spins form alternating (101) layers, 3.8 Å apart.", "This is the lowest state found from four collinear starts. The list's distances and energies, per Mn, are from rougher runs with fewer k-points, on the structure relaxed from parallel spins. With the two compared states relaxed and with the full k-points, this state lies 109 meV per Mn below parallel spins.", "In its magnetic order, a distortion shifts atoms by up to 0.01 Å, which is averaged out in the structure that is given."]}}